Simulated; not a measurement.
{"step": "H in the O vacancy + H on a nearby anion → the vacancy + H₂, in a cell of charge +2", "site": "a vacancy of O", "place": "1.7 Å into the amorphous Al₂O₃ from interface 1, ZnO(11-20) under amorphous Al₂O₃", "stack": "amorphous Al₂O₃ on ZnO(11-20)", "series": ["the reactions of one O vacancy (at O184, a vacancy of O) in a stack of amorphous Al₂O₃ on ZnO(11-20), by the reagent", "the step H in the O vacancy + H on a nearby anion → the vacancy + H₂, in a cell of charge +2, at the O vacancy of amorphous Al₂O₃ in a stack of amorphous Al₂O₃ on ZnO(11-20), by its depth at interface 1, ZnO(11-20) under amorphous Al₂O₃"], "model": "The clean cell has 253 atoms and is 11.2 × 10.4 Å in the plane. It repeats 13 Å of ZnO and 12 Å of amorphous Al₂O₃, with no vacuum. The periodic stack has 13 Å of ZnO(11-20), at its own lattice, and 12 Å of amorphous Al₂O₃, with two abrupt interfaces and no hydrogen. The glass was melted and quenched between the crystal's faces, with springs to keep the crystal whole, on the learned potential NEP89, and then annealed on the learned potential PET-MAD, while a restraint kept the layers from polarising along the normal. This one was chosen from 8 that r²SCAN relaxed, by their energies, gaps, built-in fields and odd coordinations. r²SCAN aged it by keeping whichever of 210 local disturbances lowered it without ordering the glass further, and relaxed its atoms and its period. One that lowered it by 0.3 eV, at rough settings, wasn't kept. It is one model of many possible local structures. The disorder of so small a cell leaves a built-in field of about 0.7 V/nm in the film, in HSE06, which shifts its levels with depth.", "method": "Plane-wave PAW DFT in our DFT code, with waves that fade out about a cutoff of 510 eV and end at 561, the one k-point (¼, ¼, ¼) and 0.01 eV of Gaussian smearing. A model of springs sketched routes for this step, with its possible partners and the sides from which they meet. A learned potential followed those, and proposed 4 routes. The meta-GGA r²SCAN took a single point at each one's top, and relaxed the ends of the lowest 1, with all atoms free in a fixed lattice. It ran a climbing-image nudged elastic band of five inner images on 1 of them. The screened hybrid HSE06 then relaxed that route's ends and band again. The values in the double range-separated hybrid HISS are single points on HSE06's structures. A charge's periodic images are removed by this study's own solution of Komsa and Pasquarello's model for layered dielectrics. A band edge is the bulk's in the same functional, lined up by the potential in its layer. Every functional's start, top and end were solved with a search for lower electronic states. This is one step at one site of one model, and another mechanism can be lower. The energies have no vibrations, tunnelling or temperature.", "known_errors": "Against 10 measured activation energies of H₂'s reaction with dangling bonds and of the H's loss, with zero-point terms, HSE06 was 0.35 eV off on average (16% of their size). That missed our marks, but beat predicting no change between like cases. The others' mean misses were: HISS 0.36 eV (17%), r²SCAN 0.39 eV (18%). At the Si and Ge of a channel, its barriers counted from H₂ in the gas were on average 0.33 eV too low (21%), and its energies to free an H atom 0.48 eV too high (18%). Some of the measured barriers count from H₂ dissolved in the oxide, which could move that first error by 0.1 eV (6%) either way. Those are all in Si, SiGe, SiC or SiO₂, and no other material's, passivant's or step's energy was checked. In 162 cases drawn at random, a wider search from another seed found a top over 0.1 eV lower in r²SCAN for 11, by up to 1.05 eV (65% of its barrier). In 124 cases, VASP's r²SCAN barrier on the same structures differed by 0.01 eV on average (0.9%).", "conventions": "The reaction energy is the end's less the start's. Each is this route's own local minimum, with the reactants or the products side by side, and their lowest form can lie well under it. Atoms keep their numbers in the clean stack, but for added ones and the site's own H, which follow those, and z runs across the layers. Each near atom is given in one periodic image, so a bond may cross the cell's edge. An IAO charge is an atom's charge in our DFT code's intrinsic atomic orbitals. This thin cell's gap is wider than the bulk's, so it can hold a carrier on atoms that it would leave in a thick layer.", "bonds_in_HSE06": {"broken": ["Al175–H254", "Al178–O246", "O198–H255"], "formed": ["Al131–O248", "H254–H255"]}, "barrier_eV": {"HSE06": 0.43, "HISS": 0.58, "r²SCAN": 0.32}, "reverse_barrier_eV": {"HSE06": 0.42, "HISS": 0.57, "r²SCAN": 0.45}, "reaction_energy_eV": {"HSE06": 0.01, "HISS": 0.01, "r²SCAN": -0.13}, "agreement_of_the_functionals": {"spread_of_the_barrier": "0.26 eV, or 60% of HSE06's barrier", "all_give_the_reaction_energy_one_sign": false}, "paths": {"HSE06": {"distance_along_it_angstrom": [0.0, 0.42, 0.87, 1.32, 1.7, 2.31, 2.91], "uncorrected_energy_eV": [0.0, 0.03, 0.12, 0.22, 0.43, 0.09, 0.0], "lengths_angstrom": {"Al131–O248": [2.77, 2.7, 2.63, 2.54, 2.49, 2.37, 2.16], "Al135–H254": [2.41, 2.38, 2.37, 2.41, 2.44, 2.5, 2.57], "Al136–H254": [3.02, 3.01, 3.0, 2.96, 2.83, 2.88, 3.01], "Al175–H254": [1.75, 1.75, 1.76, 1.77, 1.9, 2.13, 2.24], "Al178–O246": [1.99, 2.07, 2.42, 2.67, 2.76, 2.81, 2.84], "O198–H255": [0.97, 0.97, 0.98, 1.02, 1.26, 1.85, 2.12], "H254–H255": [2.12, 1.95, 1.75, 1.44, 1.01, 0.77, 0.76]}}, "r²SCAN": {"distance_along_it_angstrom": [0.0, 0.53, 1.02, 1.55, 1.99, 2.44, 2.88], "uncorrected_energy_eV": [0.0, 0.05, 0.15, 0.32, 0.06, -0.1, -0.13], "lengths_angstrom": {"Al131–O248": [2.75, 2.66, 2.57, 2.46, 2.39, 2.25, 2.14], "Al135–H254": [2.39, 2.36, 2.36, 2.44, 2.47, 2.52, 2.57], "Al136–H254": [3.0, 2.99, 2.97, 2.83, 2.83, 2.93, 3.03], "Al175–H254": [1.75, 1.76, 1.78, 1.88, 2.06, 2.18, 2.26], "Al178–O246": [2.0, 2.17, 2.53, 2.73, 2.78, 2.81, 2.83], "O198–H255": [0.97, 0.98, 1.0, 1.23, 1.69, 1.97, 2.14], "H254–H255": [2.09, 1.84, 1.58, 1.04, 0.79, 0.76, 0.76]}}}, "hydrogen's_vibrations_in_r²SCAN": {"moving_atoms_with_all_others_held": ["H254", "H255"], "harmonic_modes_per_cm": {"start": [703, 797, 856, 888, 1343, 3534], "top": ["639i", 741, 917, 1395, 1436, 1511], "end": [414, 457, 485, 671, 748, 4136]}, "zero_point_energy_to_add_eV": {"barrier": {"H": -0.131, "D": -0.093}, "reverse_barrier": {"H": -0.057, "D": -0.04}, "reaction_energy": {"H": -0.075, "D": -0.053}}}, "rates": {"about": "Estimates as (kT/h) exp(−barrier/kT), with any zero-point term above, and with no entropy or tunnelling. They are for atoms that already lie as at that end, so the supply of a reactant isn't in them. A barrier under 0.15 eV has none, nor has a path with no top between its ends, or an end that is held or that lies over a dip. The isotope ratio is from the harmonic partition functions of the modes above. An error of 0.1 eV is a factor of 18 at 125 °C, and of 6 at 400 °C.", "forward at 125 °C": {"log10_per_second": {"HSE06": 9.1, "HISS": 7.2, "r²SCAN": 10.5}, "spread_in_decades": 3.3, "rate_over_that_with_D_for_every_moving_H": 3.5}, "forward at 400 °C": {"log10_per_second": {"HSE06": 10.9, "HISS": 9.8, "r²SCAN": 11.7}, "spread_in_decades": 1.9, "rate_over_that_with_D_for_every_moving_H": 2.3}, "reverse at 125 °C": {"log10_per_second": {"HSE06": 8.3, "HISS": 6.4, "r²SCAN": 7.9}, "spread_in_decades": 1.9, "rate_over_that_with_D_for_every_moving_H": 2.6}, "reverse at 400 °C": {"log10_per_second": {"HSE06": 10.4, "HISS": 9.3, "r²SCAN": 10.2}, "spread_in_decades": 1.1, "rate_over_that_with_D_for_every_moving_H": 2.2}}, "electrons_in_HSE06": {"gap of ZnO, eV": 2.52, "start": {"iao_charges": {"H254": -0.32, "H255": 0.39, "Al136": 1.32, "Al175": 1.15, "Al135": 1.21, "O198": -0.71}, "localised orbitals over the valence edge of ZnO": [{"eV": -0.78, "spin": "both", "filling": 1.0, "largest_shares": {"H254": 0.2, "O244": 0.07, "O118": 0.04}}]}, "top": {"iao_charges": {"H254": -0.23, "H255": 0.27, "Al136": 1.31, "Al175": 1.25, "Al135": 1.24, "O198": -0.8}}, "end": {"iao_charges": {"H254": -0.01, "H255": 0.09, "Al136": 1.3, "Al175": 1.33, "Al135": 1.25, "O198": -0.9}}}, "ends_in_HSE06": {"start": [{"atom": "H254", "bonds_angstrom": {"Al175": 1.747}}, {"atom": "H255", "bonds_angstrom": {"O198": 0.968}}, {"atom": "Al136", "bonds_angstrom": {"O232": 1.782, "O248": 1.857, "O191": 1.865, "O222": 1.88, "O198": 1.902}}, {"atom": "Al175", "bonds_angstrom": {"H254": 1.747, "O244": 1.803, "O207": 1.832, "O218": 1.901, "O180": 1.966}}, {"atom": "Al135", "bonds_angstrom": {"O188": 1.759, "O114": 1.779, "O195": 1.798, "O227": 1.819}, "bond_angles_degrees": [91.9, 98.8, 100.7, 101.6, 120.6, 135.1]}, {"atom": "O198", "bonds_angstrom": {"H255": 0.968, "Al136": 1.902, "Al165": 2.029, "Al178": 2.036}, "bond_angles_degrees": [83.3, 93.9, 103.7, 106.2, 106.6, 146.8]}], "end": [{"atom": "H254", "bonds_angstrom": {"H255": 0.758}}, {"atom": "H255", "bonds_angstrom": {"H254": 0.758}}, {"atom": "Al136", "bonds_angstrom": {"O232": 1.785, "O198": 1.799, "O191": 1.847, "O222": 1.897, "O248": 1.987}}, {"atom": "Al175", "bonds_angstrom": {"O207": 1.729, "O244": 1.729, "O218": 1.824, "O180": 1.864}, "bond_angles_degrees": [89.3, 89.5, 109.6, 110.8, 111.3, 137.0]}, {"atom": "Al135", "bonds_angstrom": {"O114": 1.747, "O188": 1.755, "O195": 1.786, "O227": 1.832}, "bond_angles_degrees": [96.7, 97.4, 103.7, 104.4, 117.0, 133.7]}, {"atom": "O198", "bonds_angstrom": {"Al178": 1.778, "Al136": 1.799, "Al165": 1.843}, "bond_angles_degrees": [89.8, 99.9, 146.4]}]}, "near_atoms_in_HSE06_angstrom": {"start": {"H255": [-0.76, 0.18, 0.25], "H254": [0.79, -0.42, -1.08], "O198": [-0.8, 0.79, 1.0], "Al136": [0.59, 2.03, 0.67], "O244": [0.54, -1.53, 1.31], "Al175": [1.66, -1.57, -0.1], "Al165": [0.18, -0.12, 2.53], "O195": [-1.23, -2.22, -0.55], "O222": [-0.6, 2.51, -0.7], "Al135": [-1.29, -1.18, -2.01], "Al178": [-1.99, 2.33, 0.41], "O188": [-1.55, 0.53, -2.32], "O248": [1.47, 1.12, 2.03], "Al130": [-1.02, -2.45, 1.23], "O232": [2.03, 2.32, -0.35], "O180": [3.14, -0.31, 0.2], "O234": [-1.61, -1.41, 2.61], "O218": [1.12, -3.02, -1.21], "O227": [-0.27, -1.57, -3.47], "Al157": [2.67, 1.74, -1.96], "O229": [1.64, 1.19, -3.31], "O237": [-0.5, 1.28, 3.62], "O191": [0.06, 3.48, 1.71], "Zn64": [1.58, -0.84, -3.46], "O240": [2.93, -1.67, -2.3], "O209": [-2.37, 2.84, 2.03], "O207": [2.86, -2.83, 0.5], "Al131": [4.09, 0.83, 1.2], "O114": [-2.85, -1.87, -2.51], "Al177": [2.04, 4.08, -0.73], "Al170": [4.22, -1.75, 0.71], "O246": [-2.26, 4.26, -0.04]}, "top, those over 0.1 Å from the start": {"H255": [0.0, 0.0, 0.0], "H254": [0.58, -0.37, -0.74], "O198": [-0.56, 0.61, 0.95], "O244": [0.63, -1.71, 1.46], "Al175": [1.69, -1.7, 0.04], "O222": [-0.66, 2.5, -0.57], "Al135": [-1.38, -1.18, -1.94], "Al178": [-1.9, 1.79, 0.5], "O248": [1.61, 1.1, 2.06], "Al130": [-1.02, -2.53, 1.3], "O180": [3.06, -0.38, 0.24], "O191": [0.15, 3.49, 1.75], "O209": [-2.29, 2.77, 1.9], "O207": [2.94, -2.9, 0.46], "Al131": [3.95, 0.86, 1.22], "O246": [-2.23, 4.46, -0.14]}, "end, those over 0.1 Å from the start": {"H255": [0.36, -0.18, -0.61], "H254": [0.83, -0.28, -1.2], "O198": [-0.57, 0.71, 1.07], "O244": [0.58, -1.66, 1.38], "Al175": [1.75, -1.83, 0.12], "Al165": [0.29, -0.11, 2.48], "O222": [-0.7, 2.49, -0.58], "Al135": [-1.45, -1.18, -1.99], "Al178": [-1.91, 1.76, 0.56], "O248": [1.77, 1.06, 2.01], "O180": [3.02, -0.47, 0.2], "O237": [-0.31, 1.32, 3.62], "O191": [0.19, 3.51, 1.73], "Zn64": [1.52, -0.82, -3.59], "O240": [2.84, -1.63, -2.37], "O209": [-2.28, 2.81, 1.92], "O207": [2.98, -2.98, 0.55], "Al131": [3.79, 0.82, 1.29], "O114": [-2.98, -1.86, -2.49], "O246": [-2.22, 4.49, -0.14]}}, "run_times": ["r²SCAN relaxation in our DFT code (253 atoms): 73 s on 16 vCPUs (AMD EPYC).", "r²SCAN single point with a search for lower states in our DFT code, 4 runs (253 to 254 atoms): 106 to 507 s each on 16 vCPUs (AMD EPYC, Intel Xeon).", "sketches of the reaction's routes from a model of springs: 5 s on 2 vCPUs (Intel Xeon).", "searches for saddles and their ends with a learned potential, and not DFT (254 atoms): 75 s on one shared H100.", "r²SCAN single point in our DFT code, 4 runs (254 atoms): 39 to 118 s each on 16 vCPUs (AMD EPYC, Intel Xeon).", "r²SCAN relaxation of a reaction's end in our DFT code, 2 runs (254 atoms): 91 to 383 s each on 16 vCPUs (AMD EPYC, Intel Xeon).", "r²SCAN elastic band in our DFT code (254 atoms): 641 s on 16 vCPUs (AMD EPYC).", "HSE06 relaxation in our DFT code (253 atoms): 286 s on 16 vCPUs (AMD EPYC).", "HSE06 single point with a search for lower states in our DFT code (253 atoms): 45 s on one H200.", "HSE06 relaxation of a reaction's end in our DFT code, 2 runs (254 atoms): 222 to 666 s each on 16 vCPUs (AMD EPYC, AMD EPYC 9755).", "HSE06 elastic band in our DFT code (254 atoms): 1,632 s on 32 vCPUs (AMD EPYC).", "HSE06 single point with a search for lower states in our DFT code, 3 runs (254 atoms): 545 to 775 s each on 32 vCPUs (AMD EPYC).", "HISS single point with a search for lower states in our DFT code, 3 runs (254 atoms): 521 to 759 s each on 32 vCPUs (AMD EPYC).", "HISS single point with a search for lower states in our DFT code (253 atoms): 56 s on one H200.", "r²SCAN displacements of hydrogen in our DFT code, 3 runs (254 atoms): 343 to 518 s each on 16 vCPUs (AMD EPYC, Intel Xeon)."]}